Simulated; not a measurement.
{"formula": "YAl3", "space_group": "Pm-3m", "property": "Bader charges", "method": {"name": "r²SCAN, with Bader's analysis of the density", "program": "our DFT code", "known_error": "In our tests on over 100 crystals, our DFT code's and VASP's mean charges of an element differed by 0.01 e in the median, and by about 0.3 e at most, in perchlorates, where our DFT code's match a calculation with all the electrons."}, "notes": ["A Bader charge is not an oxidation state: in a salt it's usually smaller, and in an alloy it also counts how the atoms share the space.", "Our own script averages the atoms' charges, and gives any maximum of the density on a bond between two like atoms of a non-metal or metalloid to those atoms.", "Electrons between the atoms, as in an electride, count as an atom's unless the density has a maximum there."], "caution": "The crystal's structure or ground state is in some doubt; see the notes after the results.", "values": {"mean_charges_e": {"Y": 1.26, "Al": -0.42}, "mean_basin_volumes_Å3": {"Y": 15.6, "Al": 20.3}}, "structure": {"cell": {"a": 4.244}, "sites": [["Y", "1a", 0, 0, 0], ["Al", "3c", 0, 0.5, 0.5]], "relaxed_in": "r²SCAN", "starting_structure": "a calculated one from the Materials Project"}, "ground_state": {"method": "r²SCAN", "program": "our DFT code", "energy_above_hull_meV_per_atom": 29, "magnetic_order": "none"}, "notes_on_the_results": {"notes": ["The remaining notes are on the crystal's structure and ground state.", "The crystal lies 29 meV per atom above another structure of this formula, one from the Materials Project in space group P6_3/mmc."]}, "run_times": {"this_property": ["Our DFT code, r²SCAN single point with Bader charges (4 atoms, 2,916 k-points): 6 s on 4 vCPUs (Intel Xeon)."]}}